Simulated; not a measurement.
{"formula": "ZnPtF6", "space_group": "R-3", "property": "point defect", "of": {"defect": "Pt vacancy"}, "method": {"name": "r²SCAN supercell at one k-point, searched from several starting structures in PBEsol, corrected for its size, and set against HSE06's band edges", "program": "VASP 6.6.1, with our DFT code for the band edges and the permittivity, and pydefect 0.10.1 for the correction", "known_error": "This sort of defect wasn't checked systematically, but donors' levels deeper than 0.1 eV were 0.4 eV from measured ones on average, and anion vacancies' 0.6 eV; formation energies were 0.5 eV off for Schottky and Frenkel pairs, nearly all in halides, and a like calculation of neutral oxygen vacancies was 0.8 eV off."}, "notes": ["Charges from +4 to −4 were calculated, in a supercell of 64 atoms whose images lie 9.9 Å apart. There, at one mean-value k-point, away from Γ, VASP relaxed 50 defect structures with PBEsol, and then, with r²SCAN, the best at each charge that the defect held. A relaxation stops, often at its first step in the second functional, once it is predicted to gain under 4 meV more in the first or 8 meV in the second, and that gain is counted. One that runs out of steps may have up to 50 meV left. The size correction (after Kumagai and Oba) uses a static permittivity of 5.3 to 6.1 by axis.", "The band edges are HSE06's, by our DFT code, 4.4 eV apart. Aligned by the mean electrostatic potential, HSE06's valence-band top lies 1.17 eV below r²SCAN's, and its conduction-band bottom 0.57 eV above r²SCAN's, whose gap is 2.62 eV with the supercell's settings. These values leave out spin–orbit coupling, which narrows the ground state's gap by 0.11 eV. Unless it is said below, a deep level stays put while those edges move, so its depth changes by that edge's shift.", "Only the nearest neighbours are listed, so longer bonds may be left out.", "The remaining notes are on the crystal's structure and ground state.", "In our tests on compounds of Rh, Ir, Pd, Pt or Au with oxygen or a halogen, the gap in r²SCAN was typically 30 to 50% narrower than HSE06's, which may itself be too wide.", "With spin–orbit coupling a gap in r²SCAN is usually too narrow, so it needn't be nearer the real one than the gap without."], "caution": "Some of these results are doubtful; see the notes after them.", "structure": {"cell": {"a": 4.97, "c": 13.79}, "sites": [["Zn", "3a", 0, 0, 0], ["Pt", "3b", 0, 0, 0.5], ["F", "18f", 0.0084, 0.3555, 0.2489]], "relaxed_in": "r²SCAN", "starting_structure": "a measured one from the Crystallography Open Database"}, "values": {"stable_charges": null, "transition_levels": null, "formation_energy_with_fermi_level_at_valence_band_top_eV": null, "formation_energy_with_fermi_level_in_mid_gap_eV": null}, "ground_state": {"method": "r²SCAN", "program": "our DFT code", "energy_above_hull_meV_per_atom": 0, "magnetic_order": "none"}, "notes_on_the_results": {"notes": ["The defect's levels aren't settled, since at a charge of −2 a run didn't finish or didn't settle.", "The study goes on without counting those runs of the defect, so none of the numbers below is settled. As the Fermi level rises through the gap, the defect's charge goes from 0 to −1, then −2, then −4. (0/−1) isn't settled: at a charge of 0, a further hole may well be held like the one before it, but this method can't show by how much. (−1/−2) lies 0.86 eV above the valence-band top and 3.50 eV below the conduction-band bottom. (−2/−4) lies 4.20 eV above the valence-band top and 0.17 eV below the conduction-band bottom. It takes more than one electron at once (negative U), and there the charge −3 lies 0.16 eV higher. It isn't known whether the defect can turn positive.", "At a charge of −4, its 6 nearest F (at first 1.95 Å away) move about 0.35 Å outwards. At a charge of −2, one Zn atom nearby moves 2.1 Å towards the site, and then has 5 F at 1.90 to 2.16 Å, and two F have formed a bond of 1.57 Å. At a charge of −1, with one unpaired electron and 79% of the atoms' spin on four F, one F atom nearby moves 1.7 Å, into the empty site, and then has 2 F at 1.73 Å.", "Formation energy, not settled: 5.50 eV with the Fermi level in mid-gap (8.75 eV or less at the valence-band top and 0.80 eV at the conduction-band bottom), under the conditions of growth that favour the defect most, with a chemical potential, counted from the element at 0 K, of −3.52 eV for Pt, in equilibrium with F₂ gas at 1000 K and 1 bar and solid ZnF₂ from the Materials Project. Under the conditions that favour it least, it costs 3.52 eV more.", "At a charge of −1 the defect can capture an electron from the conduction-band bottom, which frees 3.50 eV. Its luminescence isn't settled, since its levels aren't, so these numbers are only for information. The atoms then rearrange, by 22.6 amu^½ Å in mass-weighted distance, and give 2.35 eV to phonons, so the emission peaks at 1.16 eV. Of that relaxation, 0.70 eV is the correction for the cell's size, mostly for the ions' polarisation beyond it. The motion and its forces are only those within the cell. An atom moves by 1.5 Å or more, so that distance is too long if a like site lies nearer. By the forces that set off that motion, the phonons' mean energy is 15 meV, and so the Huang–Rhys factor is 158. That makes the band 0.44 eV wide at half its height in the cold, and 0.83 eV at 300 K. The two states' parabolas cross 0.14 eV up, which is the classical barrier to capture without light. Any error in HSE06's gap passes into these energies.", "At a charge of −2 at least one starting structure didn't settle, or rearranged the whole cell, and is left out. At a charge of −2 or above, the vacancy's holes can bond the anions around it in many ways. So further starting structures brought those anions together, or moved one towards the empty site. The most promising new structures, if any, were also relaxed in r²SCAN, and count where it finds them clearly lower. A still lower one isn't ruled out. That near the conduction-band bottom, and at so high a charge, (−2/−4) may not lie in the gap at all, given the error of the correction for the cell's size. Not every starting structure settled in the search for a distortion that traps a hole at a charge of −4, so a lower state at a charge of −3 may have been missed.", "These further numbers aren't settled. By r²SCAN's own states, at +2, 0, −1, −2, −3 and −4, (0/−1) lies 1.09 eV inside the valence band. A carrier in a wide orbital is counted from its band edge there, and moves with it from r²SCAN to HSE06. The energy of so spread a hole depends on the cell. At its one k-point, the perfect crystal's highest filled level lies 0.15 eV below the valence-band top. At a charge of −3 the search for a trapped hole found one that is bound by 6.13 eV, but its atoms hadn't come to rest."]}, "run_times": {"this_property": ["Our DFT code, r²SCAN single point (8 atoms, 98 k-points): 5 s on 4 vCPUs (AMD EPYC).", "Our DFT code, HSE06 single point with band energies (8 atoms, 98 k-points, bands at 1 k-point): 26 s on 16 vCPUs (AMD EPYC).", "Our DFT code, r²SCAN single point with band energies (8 atoms, 6×6×6 k-mesh, bands at 4 k-points): 6 s on 4 vCPUs (AMD EPYC).", "Our DFT code, r²SCAN DFPT Γ-point phonons, permittivity and Born charges with their ground state (8 atoms, 196 k-points, further k-points of its own for the field's response): 17 s on 16 vCPUs (AMD EPYC).", "pydefect, finite-size charge corrections, 55 runs: 2 to 5 s each on 4 vCPUs, summing to 2.5 min.", "Its runs, timed or not, include those on the perfect crystal, and any on an element, but not those behind its hull of competing phases."]}}